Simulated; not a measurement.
{"formula": "La2RuZn2", "space_group": "C2/m", "property": "orbital make-up of the electronic states", "method": {"name": "r²SCAN, with Löwdin's projections of the states", "program": "our DFT code", "known_error": "In our tests on 61 crystals, our DFT code and VASP agreed within 0.05 eV on a centre and 1 point on a share nine times in ten, but another choice of orbitals often changes a share by 10 to 60% of itself, and typically moves a centre by 0.1 eV, or by 0.3 for an early metal's d and 0.7 for a metal's p."}, "notes": ["Our DFT code projects the states on free atoms' orbitals, made orthogonal by Löwdin's method, and our own script averages over energy, so counts and shares are approximate.", "A shell's centre is the mean energy of the middle 80% of its filled states, over all its element's atoms, and its marks are the means around their 10% and 90% points. Its count includes its share of the bonds, so a formally empty shell has one too.", "In our tests against measurement (in arXiv:1505.05245 and arXiv:2007.11150), r²SCAN put the d states of Zn and Cd 1.6 to 3.2 eV too high.", "Energies are from the Fermi level, and states are counted down to −12 eV, or −17 for La 5d and Zn 3d. A shell may have gaps between its marks, so its centre is a mean and needn't be a level. Weight in a distant band can pull a mark far out, and the centre too.", "Densities of states are of both spins, and are converged to about 5%, except beside narrow peaks and in dips. Those at the Fermi level are averaged over about 0.1 eV, so beside a steep edge they take in its tail.", "The rest of the states lies in shells that aren't named, such as most elements' outer s, or in no orbital, as between the atoms. Most metals' empty p shells aren't projected on, so their neighbours' counts and shares take in part of that weight.", "The d shell of La is wide enough to take in part of the neighbours' states, so its weight in the filled states and at the Fermi level can be too high.", "The f shell of La is empty in the free atom, so its count is mixed in from other states, and its weight in the filled states and at the Fermi level depends much on the projection."], "structure": {"cell": {"a": 11.207, "b": 3.953, "c": 11.311, "beta": 109.52}, "sites": [["La", "4i", 0.0057, 0, 0.345], ["La", "4i", 0.1968, 0, 0.1323], ["Ru", "4i", 0.3176, 0, 0.6945], ["Zn", "4i", 0.3095, 0, 0.4489], ["Zn", "4i", 0.4763, 0, 0.1065]], "relaxed_in": "r²SCAN", "starting_structure": "a calculated one from the Open Quantum Materials Database"}, "values": {"filled_shells": {"La 5d": {"electrons_per_atom": 2.5, "centre_eV": -1.87, "lower_mark_eV": -4.8, "upper_mark_eV": -0.3}, "La 4f": {"electrons_per_atom": 0.2, "centre_eV": -1.4, "lower_mark_eV": -3.6, "upper_mark_eV": -0.2}, "Ru 4d": {"electrons_per_atom": 7.6, "centre_eV": -1.85, "lower_mark_eV": -3.3, "upper_mark_eV": -0.9}, "Zn 3d": {"electrons_per_atom": 9.9, "centre_eV": -7.24, "lower_mark_eV": -7.4, "upper_mark_eV": -7.1}}, "states_at_the_fermi_level_per_eV_per_atom": 0.64, "mean_states_per_eV_per_atom_in_ranges_from_the_fermi_level": {"−1.5 to 0 eV": 0.75, "−0.3 to 0 eV": 0.61, "0 to 0.3 eV": 0.68, "0 to 1.5 eV": 0.81}, "shares_at_the_fermi_level_percent": {"La 5d": 53, "Ru 4d": 16, "La 4f": 6, "Zn 3d": 1, "the rest": 25}, "states_at_the_fermi_level_per_eV_per_atom_of_its_element": {"La 5d": 0.85, "La 4f": 0.096, "Ru 4d": 0.51, "Zn 3d": 0.01}}, "ground_state": {"method": "r²SCAN", "program": "our DFT code", "energy_above_hull_meV_per_atom": 53, "magnetic_order": "none"}, "notes_on_the_results": {"notes": ["Within 1.5 eV of the Fermi level the density of states, per eV and atom and averaged over about 0.1 eV, is highest (1.22) at the lower end of that range. Within 1.5 eV of the Fermi level it is lowest (0.59) at −0.65 eV.", "The remaining notes are on the crystal's structure and ground state.", "Another structure of this formula, one from Alexandria in space group C2/m too but with its atoms arranged differently, lies 5 meV per atom below the crystal."]}, "run_times": {"this_property": ["Our DFT code, r²SCAN single point with density of states (10 atoms, 10×10×10 k-mesh, 18×18×18 k-mesh for the density of states): 5.0 min on 16 vCPUs (AMD EPYC)."]}}